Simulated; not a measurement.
{"formula": "MgAg2Zn3", "space_group": "Fmmm", "property": "plasma frequency and Fermi velocity", "method": {"name": "r²SCAN", "program": "The DFT code and BoltzTraP2 26.3.1", "known_error": "In our tests on 28 metals, its plasma frequencies missed the measured ones by 13% in the median and were mostly too high, most of all in the magnets Fe and FeSn, at 1.7 and 2.6 times the measured."}, "notes": ["BoltzTraP2 interpolated the bands from 3564 irreducible k-points. The sums over the Fermi surface are at 300 K, without spin–orbit coupling. The plasma frequency is Drude's, unscreened. All electrons are taken to have one mean free path λ, which isn't calculated. Correlations that make electrons heavier are left out."], "structure": {"cell": {"a": 5.539, "b": 8.925, "c": 15.548}, "sites": [["Mg", "8i", 0, 0, 0.1674], ["Ag", "8f", 0.25, 0.25, 0.25], ["Ag", "8g", 0.2484, 0, 0], ["Zn", "8i", 0, 0, 0.3375], ["Zn", "16m", 0, 0.2402, 0.4188]], "relaxed_in": "r²SCAN", "starting_structure": "a calculated one from the Alexandria database"}, "values": {"plasma_frequency_eV": 6.91, "rms_fermi_velocity_1e5_m_per_s": 12.0, "resistivity_times_mean_free_path_1e-16_ohm_m2": 13.0, "lowest_plasma_frequency_eV": 6.09, "highest_plasma_frequency_eV": 7.32, "resistivity_times_mean_free_path_along_best_axis_1e-16_ohm_m2": 11.8, "resistivity_times_mean_free_path_along_worst_axis_1e-16_ohm_m2": 15.9}, "ground_state": {"method": "r²SCAN", "program": "dft", "energy_above_hull_meV_per_atom": 95, "magnetic_order": "none"}, "notes_on_the_results": {"notes": ["The plasma frequency is 7.32 eV along b, 7.25 along c and 6.09 along a, with a root mean square of 6.91. On their own k-mesh, these sums have 0.20 states per eV and atom at the Fermi level.", "The resistivity times λ is 11.8 × 10⁻¹⁶ Ω m² along b, 12.0 along c and 15.9 along a, with a harmonic mean of 13.0."]}, "run_times": {"this_property": ["r²SCAN single point with band energies, 11 runs (12 atoms, 240 k-points): from 25 s (bands at 77 k-points) to 64 s (bands at 1,188 k-points) on 16 vCPUs (Intel Xeon), summing to 7.6 min.", "BoltzTraP2, band interpolation and Boltzmann transport, 4 runs (12 atoms, 5 bands): from 12 s (485 irreducible k-points) to 16 s (1,272 irreducible k-points) on 4 vCPUs (AMD EPYC), summing to 56 s.", "BoltzTraP2, band interpolation and Boltzmann transport (12 atoms, 5 bands, 3,564 irreducible k-points): 57 s on 32 vCPUs (AMD EPYC).", "Together these used 2.6 vCPU-hours."]}}